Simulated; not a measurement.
{"formula": "Mg6AgGa3", "space_group": "P2_1/m", "property": "electric field gradients and quadrupole couplings", "method": {"name": "r²SCAN", "program": "dft", "known_error": "In our tests on 74 crystals, 83 quadrupole couplings of various elements lay typically 10% from the measured ones, and within 25% four times in five, though small ones can be far off."}, "notes": ["The gradients are for atoms at rest. Vzz is the tensor's principal value of largest size. A coupling is the size of eQVzz/h, for the isotope's tabulated quadrupole moment Q (Stone, IAEA, INDC(NDS)-0833, 2021). A site's number counts its element's sites in the structure's order."], "caution": "Some of these results are doubtful; see the notes after them.", "structure": {"cell": {"a": 7.998, "b": 4.852, "c": 10.585, "beta": 111.78}, "sites": [["Mg", "2e", 0.0304, 0.25, 0.4259], ["Mg", "2e", 0.2457, 0.25, 0.0108], ["Mg", "2e", 0.3491, 0.25, 0.3374], ["Mg", "2e", 0.412, 0.25, 0.6363], ["Mg", "2e", 0.6509, 0.25, 0.2061], ["Mg", "2e", 0.8336, 0.25, 0.8336], ["Ag", "2e", 0.5436, 0.25, 0.9225], ["Ga", "2e", 0.1062, 0.25, 0.7229], ["Ga", "2e", 0.728, 0.25, 0.5262], ["Ga", "2e", 0.9598, 0.25, 0.1328]], "relaxed_in": "r²SCAN", "starting_structure": "a calculated one from the Alexandria database"}, "values": {"sites": {"Mg1": {"Vzz_1e21_V_per_m2": -0.25, "asymmetry": 0.34, "isotope": "25Mg", "quadrupole_coupling_size_MHz": 1.22, "highest_NQR_line_MHz": 0.359}, "Mg2": {"Vzz_1e21_V_per_m2": 0.44, "asymmetry": 0.69, "isotope": "25Mg", "quadrupole_coupling_size_MHz": 2.1, "highest_NQR_line_MHz": 0.586}, "Mg3": {"Vzz_1e21_V_per_m2": -0.25, "asymmetry": 0.15, "isotope": "25Mg", "quadrupole_coupling_size_MHz": 1.19, "highest_NQR_line_MHz": 0.356}, "Mg4": {"Vzz_1e21_V_per_m2": -0.73, "asymmetry": 0.47, "isotope": "25Mg", "quadrupole_coupling_size_MHz": 3.49, "highest_NQR_line_MHz": 1.01}, "Mg5": {"Vzz_1e21_V_per_m2": -0.38, "asymmetry": 0.2, "isotope": "25Mg", "quadrupole_coupling_size_MHz": 1.8, "highest_NQR_line_MHz": 0.537}, "Mg6": {"Vzz_1e21_V_per_m2": -0.79, "asymmetry": 0.02, "isotope": "25Mg", "quadrupole_coupling_size_MHz": 3.8, "highest_NQR_line_MHz": 1.14}, "Ag": {"Vzz_1e21_V_per_m2": 2.84, "asymmetry": 0.18}, "Ga1": {"Vzz_1e21_V_per_m2": -3.32, "asymmetry": 0.21, "Vzz_axis": "at 30° to its shortest bond (to Mg)", "isotope": "69Ga", "quadrupole_coupling_size_MHz": 13.7, "highest_NQR_line_MHz": 6.91}, "Ga2": {"Vzz_1e21_V_per_m2": -1.56, "asymmetry": 0.58, "Vzz_axis": "along b", "isotope": "69Ga", "quadrupole_coupling_size_MHz": 6.44, "highest_NQR_line_MHz": 3.4}, "Ga3": {"Vzz_1e21_V_per_m2": 2.12, "asymmetry": 0.85, "Vzz_axis": "along b", "isotope": "69Ga", "quadrupole_coupling_size_MHz": 8.75, "highest_NQR_line_MHz": 4.88}}}, "ground_state": {"method": "r²SCAN", "program": "dft", "energy_above_hull_meV_per_atom": 46, "magnetic_order": "none"}, "notes_on_the_results": {"notes": ["By Löwdin's projections, Ga1's p orbital along the axis of Vzz holds 1.07 electrons, and the two across it 0.94 each on average; Ga2's p orbital along the axis of Vzz holds 1.23 electrons, and the two across it 1.11 each on average; Ga3's p orbital along the axis of Vzz holds 0.92 electrons, and the two across it 1.12 each on average. These counts move charge from anions to cations, so they compare only between sites with like neighbours, and to about 0.03 electron. In our tests an imbalance of under 0.2 electron followed the gradient poorly.", "At Mg1, Mg2, Mg3, Mg4, Mg5, Mg6 and Ag, a coarser mesh of k-points may change the gradient by up to a quarter, or by 0.04 × 10²¹ V/m² where it is small.", "Where the asymmetry is near 1, Vzz's sign and axis say little."]}, "run_times": {"this_property": ["r²SCAN single point with electric field gradients, 2 runs (20 atoms): 20 s (240 k-points) and 54 s (490 k-points) on 16 vCPUs (Intel Xeon).", "r²SCAN single point (20 atoms, 240 k-points): 25 s on 16 vCPUs (Intel Xeon).", "Together these used 26 vCPU-minutes."]}}